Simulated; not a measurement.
{"material": "amorphous Ga₀.₉Sc₀.₁O₁.₅ on GaN", "family": "amorphous insulators on GaN and silicon carbide", "design": {"channel": "GaN", "host": "Ga", "guest": "Sc", "share": 0.1, "nitrogen": 0}, "what": "one periodic stack of amorphous Ga₀.₉Sc₀.₁O₁.₅ and GaN(0001), with two interfaces", "formula": "Ga165Sc5H18N120O84", "method": "Quenched from the melt with the learned potential PET-MAD, and partly relaxed in r²SCAN with the channel's inner planes held. The barriers use this stack's line-up, HSE06 edges for the channel, and dielectric-dependent PBE0 edges for the vibrating glass. The channel is two mirrored halves, whose backs are capped with hydrogen and face each other across a gap.", "check_against_measurements": {"summary": "Barriers for holes were compared with 18 photoemission values from three groups, mostly of simple oxides on GaN. A change of insulator within one group's values was 0.63 eV off, against 1.03 eV for predicting no change, but among the metal oxides alone it was hardly better than predicting no change. Barriers for electrons failed the same check (1.6 eV off, no better than no change), and oxynitrides, the interface's own dipole and the other properties are unchecked.", "properties": {"barrier for holes": {"bar": "missed, with an error in a change of 0.63 eV, where 0.5 was allowed and predicting no change gives 1.03", "least_change_taken_as_resolved": "0.65 eV"}}, "failed": {"barrier for electrons": "an error in a change of 1.63 eV, against a bar of 0.50 and 1.60 for predicting no change"}}, "known_limit": "Against 12 measured cases on GaN and SiC, ten of this method's conduction edges were within about 0.8 eV, as often high as low. MgO's was about 3 eV too low, and that of an oxide of Al and Ti 1.5 eV too high. So a change in the barrier for electrons between insulators was no better than predicting none.", "caveats": ["By our own rule, a cell is partly crystallised if its cations' strongest Bragg peak is over half a perfect crystal's. Glassy ones have 0.15 to 0.4 of it, and some lie between.", "The hybrid's gaps of these glasses can miss those of real films by about 2 eV either way. Silica's is 9.9 eV against a measured 8.9 (Afanas'ev and Stesmans, 2000), and MgO's barriers on GaN are 2.3 eV for holes and 0.1 for electrons, against a measured 1.2 and 2.8 (Supardan and colleagues, 2019)."], "against_photoemission": "This very pair wasn't compared. In the check's Ga₂O₃ on GaN, the insulator's conduction edge over the channel's valence edge is 0.38 eV below one group's measured value, and the barrier for holes is within 0.1 eV of one group's measured value. This design may miss by another amount.", "quench_ps": 13.8, "partly_crystallised": false, "strongest_bragg_peak_of_the_cations": 0.246, "barriers_ev": {"electrons": 0.573, "holes": 1.14}, "r2scan_gap_at_one_k_point_ev": 2.246, "largest_force_left_ev_angstrom": 0.052, "structure_from_learned_potential": {"lattice_angstrom": [[9.567, 5.524, 0.0], [-9.567, 5.524, 0.0], [0.0, 0.0, 46.289]], "sites_fractional": [["Ga", 0.0024, 0.5037, 0.6047], ["Ga", 0.1681, 0.8332, 0.6052], ["Ga", 0.0034, 0.0032, 0.6062], ["Ga", 0.1724, 0.3386, 0.6048], ["Ga", 0.3351, 0.6675, 0.608], ["Ga", 0.3389, 0.1697, 0.6031], ["Ga", 0.5095, 0.5032, 0.6087], ["Ga", 0.6723, 0.8397, 0.6086], ["Ga", 0.5052, 0.0066, 0.6063], ["Ga", 0.6741, 0.3387, 0.6041], ["Ga", 0.8367, 0.6709, 0.6056], ["Ga", 0.8372, 0.1697, 0.6062], ["N", 0.1715, 0.6678, 0.5917], ["N", 0.3364, 0.0001, 0.5921], ["N", 0.1706, 0.1697, 0.5919], ["N", 0.342, 0.5058, 0.5934], ["N", 0.5022, 0.8363, 0.5945], ["N", 0.5052, 0.3364, 0.5914], ["N", 0.6708, 0.674, 0.593], ["N", 0.8373, 0.0037, 0.5924], ["N", 0.6703, 0.1688, 0.5914], ["N", 0.8373, 0.5058, 0.591], ["N", 0.004, 0.8374, 0.592], ["N", 0.0035, 0.3359, 0.5922], ["Ga", 0.1678, 0.6666, 0.55], ["Ga", 0.3339, 0.9995, 0.5498], ["Ga", 0.1665, 0.1667, 0.5498], ["Ga", 0.3356, 0.5016, 0.5508], ["Ga", 0.5005, 0.8334, 0.5512], ["Ga", 0.501, 0.3348, 0.5498], ["Ga", 0.6668, 0.6678, 0.5509], ["Ga", 0.8334, 0.0, 0.5505], ["Ga", 0.6671, 0.1666, 0.5498], ["Ga", 0.8338, 0.501, 0.5495], ["Ga", 0.0002, 0.8337, 0.55], ["Ga", 0.9999, 0.3332, 0.55], ["N", 0.0, 0.5, 0.5362], ["N", 0.1667, 0.8333, 0.5362], ["N", 0.0, 0.0, 0.5362], ["N", 0.1667, 0.3333, 0.5362], ["N", 0.3333, 0.6667, 0.5362], ["N", 0.3333, 0.1667, 0.5362], ["N", 0.5, 0.5, 0.5362], ["N", 0.6667, 0.8333, 0.5362], ["N", 0.5, 0.0, 0.5362], ["N", 0.6667, 0.3333, 0.5362], ["N", 0.8333, 0.6667, 0.5362], ["N", 0.8333, 0.1667, 0.5362], ["Ga", 0.0, 0.5, 0.4939], ["Ga", 0.1667, 0.8333, 0.4939], ["Ga", 0.0, 0.0, 0.4939], ["Ga", 0.1667, 0.3333, 0.4939], ["Ga", 0.3333, 0.6667, 0.4939], ["Ga", 0.3333, 0.1667, 0.4939], ["Ga", 0.5, 0.5, 0.4939], ["Ga", 0.6667, 0.8333, 0.4939], ["Ga", 0.5, 0.0, 0.4939], ["Ga", 0.6667, 0.3333, 0.4939], ["Ga", 0.8333, 0.6667, 0.4939], ["Ga", 0.8333, 0.1667, 0.4939], ["N", 0.1667, 0.6667, 0.4801], ["N", 0.3333, 1.0, 0.4801], ["N", 0.1667, 0.1667, 0.4801], ["N", 0.3333, 0.5, 0.4801], ["N", 0.5, 0.8333, 0.4801], ["N", 0.5, 0.3333, 0.4801], ["N", 0.6667, 0.6667, 0.4801], ["N", 0.8333, 1.0, 0.4801], ["N", 0.6667, 0.1667, 0.4801], ["N", 0.8333, 0.5, 0.4801], ["N", 0.0, 0.8333, 0.4801], ["N", 1.0, 0.3333, 0.4801], ["Ga", 0.1667, 0.6667, 0.4378], ["Ga", 0.3333, 1.0, 0.4378], ["Ga", 0.1667, 0.1667, 0.4378], ["Ga", 0.3333, 0.5, 0.4378], ["Ga", 0.5, 0.8333, 0.4378], ["Ga", 0.5, 0.3333, 0.4378], ["Ga", 0.6667, 0.6667, 0.4378], ["Ga", 0.8333, 1.0, 0.4378], ["Ga", 0.6667, 0.1667, 0.4378], ["Ga", 0.8333, 0.5, 0.4378], ["Ga", 0.0, 0.8333, 0.4378], ["Ga", 1.0, 0.3333, 0.4378], ["N", 0.0, 0.5, 0.424], ["N", 0.1667, 0.8333, 0.424], ["N", 0.0, 0.0, 0.424], ["N", 0.1667, 0.3333, 0.424], ["N", 0.3333, 0.6667, 0.424], ["N", 0.3333, 0.1667, 0.424], ["N", 0.5, 0.5, 0.424], ["N", 0.6667, 0.8333, 0.424], ["N", 0.5, 0.0, 0.424], ["N", 0.6667, 0.3333, 0.424], ["N", 0.8333, 0.6667, 0.424], ["N", 0.8333, 0.1667, 0.424], ["Ga", 0.0, 0.5, 0.3817], ["Ga", 0.1667, 0.8333, 0.3817], ["Ga", 0.0, 0.0, 0.3817], ["Ga", 0.1667, 0.3333, 0.3817], ["Ga", 0.3333, 0.6667, 0.3817], ["Ga", 0.3333, 0.1667, 0.3817], ["Ga", 0.5, 0.5, 0.3817], ["Ga", 0.6667, 0.8333, 0.3817], ["Ga", 0.5, 0.0, 0.3817], ["Ga", 0.6667, 0.3333, 0.3817], ["Ga", 0.8333, 0.6667, 0.3817], ["Ga", 0.8333, 0.1667, 0.3817], ["N", 0.1667, 0.6667, 0.3679], ["N", 0.3333, 1.0, 0.3679], ["N", 0.1667, 0.1667, 0.3679], ["N", 0.3333, 0.5, 0.3679], ["N", 0.5, 0.8333, 0.3679], ["N", 0.5, 0.3333, 0.3679], ["N", 0.6667, 0.6667, 0.3679], ["N", 0.8333, 1.0, 0.3679], ["N", 0.6667, 0.1667, 0.3679], ["N", 0.8333, 0.5, 0.3679], ["N", 0.0, 0.8333, 0.3679], ["N", 1.0, 0.3333, 0.3679], ["H", 0.3333, 1.0, 0.3458], ["H", 0.1667, 0.1667, 0.3458], ["H", 0.3333, 0.5, 0.3458], ["H", 0.5, 0.8333, 0.3458], ["H", 0.6667, 0.6667, 0.3458], ["H", 0.6667, 0.1667, 0.3458], ["H", 0.8333, 0.5, 0.3458], ["H", 0.0, 0.8333, 0.3458], ["H", 1.0, 0.3333, 0.3458], ["Ga", 0.9951, 0.4907, 1.0], ["Ga", 0.1608, 0.827, 0.0011], ["Ga", 0.9944, 0.9941, 0.0014], ["Ga", 0.1682, 0.3289, 0.0], ["Ga", 0.3262, 0.6568, 0.0015], ["Ga", 0.3316, 0.1608, 0.0022], ["Ga", 0.4986, 0.4958, 0.0003], ["Ga", 0.6634, 0.8297, 0.9984], ["Ga", 0.4948, 0.9917, 0.0001], ["Ga", 0.6668, 0.3286, 0.0005], ["Ga", 0.8292, 0.6593, 0.0023], ["Ga", 0.8317, 0.159, 0.998], ["N", 0.1604, 0.6602, 0.0137], ["N", 0.3296, 0.9926, 0.0144], ["N", 0.1634, 0.1608, 0.014], ["N", 0.3331, 0.4949, 0.0148], ["N", 0.4955, 0.8259, 0.0135], ["N", 0.5, 0.3289, 0.0143], ["N", 0.6631, 0.6645, 0.0136], ["N", 0.8273, 0.9944, 0.014], ["N", 0.6634, 0.159, 0.0127], ["N", 0.8325, 0.4942, 0.015], ["N", 0.9965, 0.8282, 0.0148], ["N", 0.9986, 0.3251, 0.0136], ["Ga", 0.1655, 0.6656, 0.0561], ["Ga", 0.3332, 0.9989, 0.0565], ["Ga", 0.1659, 0.1663, 0.0563], ["Ga", 0.3336, 0.4992, 0.0565], ["Ga", 0.5001, 0.8325, 0.0558], ["Ga", 0.5008, 0.3334, 0.0563], ["Ga", 0.6659, 0.6669, 0.0559], ["Ga", 0.832, 0.9996, 0.0559], ["Ga", 0.6668, 0.1657, 0.0555], ["Ga", 0.8337, 0.4992, 0.0566], ["Ga", 0.9998, 0.8329, 0.0566], ["Ga", 0.9996, 0.3318, 0.0557], ["N", 0.0, 0.5, 0.0699], ["N", 0.1667, 0.8333, 0.0699], ["N", 0.0, 0.0, 0.0699], ["N", 0.1667, 0.3333, 0.0699], ["N", 0.3333, 0.6667, 0.0699], ["N", 0.3333, 0.1667, 0.0699], ["N", 0.5, 0.5, 0.0699], ["N", 0.6667, 0.8333, 0.0699], ["N", 0.5, 0.0, 0.0699], ["N", 0.6667, 0.3333, 0.0699], ["N", 0.8333, 0.6667, 0.0699], ["N", 0.8333, 0.1667, 0.0699], ["Ga", 0.0, 0.5, 0.1122], ["Ga", 0.1667, 0.8333, 0.1122], ["Ga", 0.0, 0.0, 0.1122], ["Ga", 0.1667, 0.3333, 0.1122], ["Ga", 0.3333, 0.6667, 0.1122], ["Ga", 0.3333, 0.1667, 0.1122], ["Ga", 0.5, 0.5, 0.1122], ["Ga", 0.6667, 0.8333, 0.1122], ["Ga", 0.5, 0.0, 0.1122], ["Ga", 0.6667, 0.3333, 0.1122], ["Ga", 0.8333, 0.6667, 0.1122], ["Ga", 0.8333, 0.1667, 0.1122], ["N", 0.1667, 0.6667, 0.126], ["N", 0.3333, 1.0, 0.126], ["N", 0.1667, 0.1667, 0.126], ["N", 0.3333, 0.5, 0.126], ["N", 0.5, 0.8333, 0.126], ["N", 0.5, 0.3333, 0.126], ["N", 0.6667, 0.6667, 0.126], ["N", 0.8333, 1.0, 0.126], ["N", 0.6667, 0.1667, 0.126], ["N", 0.8333, 0.5, 0.126], ["N", 0.0, 0.8333, 0.126], ["N", 1.0, 0.3333, 0.126], ["Ga", 0.1667, 0.6667, 0.1683], ["Ga", 0.3333, 1.0, 0.1683], ["Ga", 0.1667, 0.1667, 0.1683], ["Ga", 0.3333, 0.5, 0.1683], ["Ga", 0.5, 0.8333, 0.1683], ["Ga", 0.5, 0.3333, 0.1683], ["Ga", 0.6667, 0.6667, 0.1683], ["Ga", 0.8333, 1.0, 0.1683], ["Ga", 0.6667, 0.1667, 0.1683], ["Ga", 0.8333, 0.5, 0.1683], ["Ga", 0.0, 0.8333, 0.1683], ["Ga", 1.0, 0.3333, 0.1683], ["N", 0.0, 0.5, 0.1822], ["N", 0.1667, 0.8333, 0.1822], ["N", 0.0, 0.0, 0.1822], ["N", 0.1667, 0.3333, 0.1822], ["N", 0.3333, 0.6667, 0.1822], ["N", 0.3333, 0.1667, 0.1822], ["N", 0.5, 0.5, 0.1822], ["N", 0.6667, 0.8333, 0.1822], ["N", 0.5, 0.0, 0.1822], ["N", 0.6667, 0.3333, 0.1822], ["N", 0.8333, 0.6667, 0.1822], ["N", 0.8333, 0.1667, 0.1822], ["Ga", 0.0, 0.5, 0.2244], ["Ga", 0.1667, 0.8333, 0.2244], ["Ga", 0.0, 0.0, 0.2244], ["Ga", 0.1667, 0.3333, 0.2244], ["Ga", 0.3333, 0.6667, 0.2244], ["Ga", 0.3333, 0.1667, 0.2244], ["Ga", 0.5, 0.5, 0.2244], ["Ga", 0.6667, 0.8333, 0.2244], ["Ga", 0.5, 0.0, 0.2244], ["Ga", 0.6667, 0.3333, 0.2244], ["Ga", 0.8333, 0.6667, 0.2244], ["Ga", 0.8333, 0.1667, 0.2244], ["N", 0.1667, 0.6667, 0.2383], ["N", 0.3333, 1.0, 0.2383], ["N", 0.1667, 0.1667, 0.2383], ["N", 0.3333, 0.5, 0.2383], ["N", 0.5, 0.8333, 0.2383], ["N", 0.5, 0.3333, 0.2383], ["N", 0.6667, 0.6667, 0.2383], ["N", 0.8333, 1.0, 0.2383], ["N", 0.6667, 0.1667, 0.2383], ["N", 0.8333, 0.5, 0.2383], ["N", 0.0, 0.8333, 0.2383], ["N", 1.0, 0.3333, 0.2383], ["H", 0.3333, 1.0, 0.2603], ["H", 0.1667, 0.1667, 0.2603], ["H", 0.3333, 0.5, 0.2603], ["H", 0.5, 0.8333, 0.2603], ["H", 0.6667, 0.6667, 0.2603], ["H", 0.6667, 0.1667, 0.2603], ["H", 0.8333, 0.5, 0.2603], ["H", 0.0, 0.8333, 0.2603], ["H", 1.0, 0.3333, 0.2603], ["Ga", 0.1874, 0.4314, 0.7686], ["Ga", 0.2869, 0.3336, 0.7187], ["Ga", 0.4446, 0.2221, 0.8301], ["O", 0.3953, 0.7747, 0.8005], ["O", 0.1879, 0.8472, 0.8005], ["O", 0.8412, 0.2735, 0.7905], ["O", 0.4151, 0.3433, 0.7474], ["O", 0.7144, 0.8165, 0.8903], ["O", 0.202, 0.1582, 0.6971], ["O", 0.3116, 0.6437, 0.9614], ["O", 0.9409, 0.8615, 0.9118], ["O", 0.5386, 0.4981, 0.6465], ["O", 0.8167, 0.1065, 0.7464], ["Ga", 0.5092, 0.1993, 0.6601], ["Ga", 0.5298, 0.7649, 0.8799], ["Ga", 0.9631, 0.33, 0.8824], ["Ga", 0.3485, 0.3137, 0.9424], ["O", 0.2266, 0.215, 0.9119], ["O", 0.3299, 0.4809, 0.6969], ["O", 0.1054, 0.4393, 0.907], ["Ga", 0.4472, 0.9561, 0.7239], ["O", 0.9349, 0.9877, 0.8498], ["Ga", 0.1381, 0.6532, 0.73], ["Sc", 0.8311, 0.9656, 0.9318], ["Ga", 0.973, 0.8088, 0.9464], ["O", 0.45, 0.9517, 0.9604], ["O", 0.3974, 0.3688, 0.822], ["O", 0.6976, 0.8767, 0.6481], ["Ga", 0.6049, 0.0888, 0.8452], ["O", 0.1305, 0.2878, 0.7419], ["O", 0.332, 0.1512, 0.9623], ["O", 0.5109, 0.3264, 0.9192], ["O", 0.4402, 0.6288, 0.8514], ["O", 0.8492, 0.6794, 0.6455], ["Ga", 0.6652, 0.4822, 0.9421], ["Ga", 0.6583, 0.2787, 0.7177], ["Ga", 0.4499, 0.7558, 0.7637], ["O", 0.1882, 0.3366, 0.6448], ["O", 0.8153, 0.1822, 0.8509], ["O", 0.5894, 0.6306, 0.7992], ["O", 0.7764, 0.9527, 0.7978], ["Ga", 0.4669, 0.7995, 0.9446], ["O", 0.21, 0.3522, 0.9607], ["O", 0.6446, 0.8419, 0.9579], ["O", 0.9162, 0.1078, 0.8989], ["O", 0.9919, 0.5055, 0.6441], ["Ga", 0.529, 0.5313, 0.7624], ["O", 0.3741, 0.5588, 0.7595], ["O", 0.0161, 0.8314, 0.6912], ["O", 0.7304, 0.6582, 0.6972], ["O", 0.7038, 0.3513, 0.9612], ["Ga", 0.6779, 0.5097, 0.6692], ["Ga", 0.9601, 0.0153, 0.8102], ["O", 0.0213, 0.0178, 0.6462], ["O", 0.9126, 0.5286, 0.8067], ["O", 0.7787, 0.4194, 0.7418], ["O", 0.8226, 0.1772, 0.6458], ["O", 0.1159, 0.1741, 0.8008], ["O", 0.4698, 0.2863, 0.8671], ["O", 0.8459, 0.9927, 0.6998], ["O", 0.8498, 0.5137, 0.6883], ["O", 0.5812, 0.0482, 0.8066], ["Ga", 0.8994, 0.4444, 0.7713], ["O", 0.5659, 0.9251, 0.6984], ["O", 0.3167, 0.6613, 0.6492], ["O", 0.4169, 0.7532, 0.9082], ["O", 0.7209, 0.6085, 0.7578], ["O", 0.1501, 0.6542, 0.6906], ["Sc", 0.2114, 0.8954, 0.8669], ["Ga", 0.3049, 0.6405, 0.8281], ["Ga", 0.833, 0.3385, 0.8269], ["Ga", 0.3162, 0.9901, 0.9452], ["O", 0.7516, 0.2105, 0.6958], ["O", 0.4996, 0.1392, 0.7359], ["Ga", 0.6955, 0.9353, 0.7268], ["Sc", 0.8478, 0.8445, 0.6731], ["Ga", 0.7202, 0.0747, 0.7813], ["O", 0.0061, 0.7003, 0.7438], ["O", 0.1603, 0.8088, 0.6446], ["O", 0.4012, 0.0192, 0.8446], ["Ga", 0.8202, 0.604, 0.7251], ["O", 0.6858, 0.5699, 0.8577], ["O", 0.2064, 0.7066, 0.8482], ["O", 0.8281, 0.1515, 0.9577], ["O", 0.6272, 0.7729, 0.7492], ["O", 0.6824, 0.3372, 0.6441], ["O", 0.0285, 0.3625, 0.6877], ["Ga", 0.8686, 0.3505, 0.6675], ["O", 0.8255, 0.6506, 0.9626], ["O", 0.766, 0.5622, 0.9088], ["Ga", 0.5404, 0.5464, 0.835], ["Ga", 0.7471, 0.777, 0.7798], ["O", 0.9354, 0.4526, 0.8576], ["Ga", 0.9983, 0.6659, 0.6663], ["Ga", 0.1755, 0.976, 0.7052], ["O", 0.7961, 0.3055, 0.904], ["Ga", 0.3734, 0.164, 0.7581], ["O", 0.2002, 0.0705, 0.8649], ["Ga", 0.1647, 0.4801, 0.9426], ["Ga", 0.2064, 0.4843, 0.6717], ["Ga", 0.3805, 0.9433, 0.8052], ["Ga", 0.2035, 0.3129, 0.8269], ["O", 0.9992, 0.4599, 0.9605], ["O", 0.5587, 0.9525, 0.7553], ["O", 0.0743, 0.5005, 0.7548], ["O", 0.1469, 0.8422, 0.9602], ["O", 0.507, 0.4762, 0.9606], ["Ga", 0.8329, 0.3112, 0.9423], ["O", 0.2006, 0.4657, 0.8089], ["O", 0.6489, 0.2817, 0.8392], ["Ga", 0.351, 0.1742, 0.8941], ["O", 0.2053, 0.0036, 0.7454], ["Sc", 0.67, 0.3932, 0.8821], ["Sc", 0.9509, 0.1986, 0.7152], ["Ga", 0.0865, 0.8512, 0.7708], ["Ga", 0.1838, 0.1757, 0.6576], ["Ga", 0.084, 0.1317, 0.8804], ["O", 0.9938, 0.7508, 0.8626], ["O", 0.9402, 0.8624, 0.7869], ["O", 0.607, 0.9455, 0.8649], ["Ga", 0.7979, 0.0099, 0.8662], ["O", 0.3279, 0.953, 0.6934], ["O", 0.3939, 0.1298, 0.7952], ["Ga", 0.0167, 0.6273, 0.8393], ["O", 0.318, 0.7785, 0.7402], ["O", 0.5133, 0.0299, 0.6478], ["O", 0.3156, 0.9946, 0.9062], ["O", 0.3402, 0.166, 0.6438], ["O", 0.1084, 0.2893, 0.8607], ["Ga", 0.2939, 0.8029, 0.6679], ["Ga", 0.6763, 0.0228, 0.6657], ["O", 0.9578, 0.9602, 0.9627], ["O", 0.5581, 0.3226, 0.6913], ["Ga", 0.8255, 0.7209, 0.8833]]}, "structure_after_r2scan": {"lattice_angstrom": [[9.567, 5.524, 0.0], [-9.567, 5.524, 0.0], [0.0, 0.0, 46.289]], "sites_fractional": [["Ga", 0.0017, 0.5047, 0.6047], ["Ga", 0.1673, 0.8343, 0.6049], ["Ga", 0.0029, 0.0045, 0.606], ["Ga", 0.1721, 0.3404, 0.6048], ["Ga", 0.3347, 0.6689, 0.6079], ["Ga", 0.3381, 0.1703, 0.6034], ["Ga", 0.5094, 0.5037, 0.6084], ["Ga", 0.6709, 0.8388, 0.6076], ["Ga", 0.5038, 0.0061, 0.6064], ["Ga", 0.6729, 0.3381, 0.6044], ["Ga", 0.8364, 0.6719, 0.6054], ["Ga", 0.8355, 0.1698, 0.6066], ["N", 0.1706, 0.6686, 0.5916], ["N", 0.3358, 0.0011, 0.592], ["N", 0.1704, 0.1714, 0.5919], ["N", 0.342, 0.507, 0.5933], ["N", 0.5016, 0.8369, 0.5941], ["N", 0.5047, 0.3365, 0.5915], ["N", 0.6706, 0.6738, 0.5926], ["N", 0.8369, 0.0049, 0.5924], ["N", 0.6693, 0.1686, 0.5916], ["N", 0.8358, 0.5057, 0.5912], ["N", 0.0035, 0.8387, 0.5918], ["N", 0.0022, 0.3363, 0.5925], ["Ga", 0.1677, 0.6667, 0.5499], ["Ga", 0.3339, 0.9998, 0.5499], ["Ga", 0.1666, 0.167, 0.5498], ["Ga", 0.3356, 0.5018, 0.5508], ["Ga", 0.5002, 0.8335, 0.551], ["Ga", 0.5011, 0.3347, 0.5498], ["Ga", 0.6669, 0.6677, 0.5506], ["Ga", 0.8335, 0.0005, 0.5504], ["Ga", 0.6669, 0.1666, 0.5499], ["Ga", 0.8335, 0.501, 0.5496], ["Ga", 0.0002, 0.834, 0.55], ["Ga", 0.9998, 0.3332, 0.5502], ["N", 0.0, 0.5, 0.5362], ["N", 0.1667, 0.8333, 0.5362], ["N", 0.0, 0.0, 0.5362], ["N", 0.1667, 0.3333, 0.5362], ["N", 0.3333, 0.6667, 0.5362], ["N", 0.3333, 0.1667, 0.5362], ["N", 0.5, 0.5, 0.5362], ["N", 0.6667, 0.8333, 0.5362], ["N", 0.5, 0.0, 0.5362], ["N", 0.6667, 0.3333, 0.5362], ["N", 0.8333, 0.6667, 0.5362], ["N", 0.8333, 0.1667, 0.5362], ["Ga", 0.0, 0.5, 0.4939], ["Ga", 0.1667, 0.8333, 0.4939], ["Ga", 0.0, 0.0, 0.4939], ["Ga", 0.1667, 0.3333, 0.4939], ["Ga", 0.3333, 0.6667, 0.4939], ["Ga", 0.3333, 0.1667, 0.4939], ["Ga", 0.5, 0.5, 0.4939], ["Ga", 0.6667, 0.8333, 0.4939], ["Ga", 0.5, 0.0, 0.4939], ["Ga", 0.6667, 0.3333, 0.4939], ["Ga", 0.8333, 0.6667, 0.4939], ["Ga", 0.8333, 0.1667, 0.4939], ["N", 0.1667, 0.6667, 0.4801], ["N", 0.3333, 1.0, 0.4801], ["N", 0.1667, 0.1667, 0.4801], ["N", 0.3333, 0.5, 0.4801], ["N", 0.5, 0.8333, 0.4801], ["N", 0.5, 0.3333, 0.4801], ["N", 0.6667, 0.6667, 0.4801], ["N", 0.8333, 1.0, 0.4801], ["N", 0.6667, 0.1667, 0.4801], ["N", 0.8333, 0.5, 0.4801], ["N", 0.0, 0.8333, 0.4801], ["N", 1.0, 0.3333, 0.4801], ["Ga", 0.1667, 0.6667, 0.4378], ["Ga", 0.3333, 1.0, 0.4378], ["Ga", 0.1667, 0.1667, 0.4378], ["Ga", 0.3333, 0.5, 0.4378], ["Ga", 0.5, 0.8333, 0.4378], ["Ga", 0.5, 0.3333, 0.4378], ["Ga", 0.6667, 0.6667, 0.4378], ["Ga", 0.8333, 1.0, 0.4378], ["Ga", 0.6667, 0.1667, 0.4378], ["Ga", 0.8333, 0.5, 0.4378], ["Ga", 0.0, 0.8333, 0.4378], ["Ga", 1.0, 0.3333, 0.4378], ["N", 0.0, 0.5, 0.424], ["N", 0.1667, 0.8333, 0.424], ["N", 0.0, 0.0, 0.424], ["N", 0.1667, 0.3333, 0.424], ["N", 0.3333, 0.6667, 0.424], ["N", 0.3333, 0.1667, 0.424], ["N", 0.5, 0.5, 0.424], ["N", 0.6667, 0.8333, 0.424], ["N", 0.5, 0.0, 0.424], ["N", 0.6667, 0.3333, 0.424], ["N", 0.8333, 0.6667, 0.424], ["N", 0.8333, 0.1667, 0.424], ["Ga", 0.0, 0.5, 0.3817], ["Ga", 0.1667, 0.8333, 0.3817], ["Ga", 0.0, 0.0, 0.3817], ["Ga", 0.1667, 0.3333, 0.3817], ["Ga", 0.3333, 0.6667, 0.3817], ["Ga", 0.3333, 0.1667, 0.3817], ["Ga", 0.5, 0.5, 0.3817], ["Ga", 0.6667, 0.8333, 0.3817], ["Ga", 0.5, 0.0, 0.3817], ["Ga", 0.6667, 0.3333, 0.3817], ["Ga", 0.8333, 0.6667, 0.3817], ["Ga", 0.8333, 0.1667, 0.3817], ["N", 0.1667, 0.6667, 0.3679], ["N", 0.3333, 1.0, 0.3679], ["N", 0.1667, 0.1667, 0.3679], ["N", 0.3333, 0.5, 0.3679], ["N", 0.5, 0.8333, 0.3679], ["N", 0.5, 0.3333, 0.3679], ["N", 0.6667, 0.6667, 0.3679], ["N", 0.8333, 1.0, 0.3679], ["N", 0.6667, 0.1667, 0.3679], ["N", 0.8333, 0.5, 0.3679], ["N", 0.0, 0.8333, 0.3679], ["N", 1.0, 0.3333, 0.3679], ["H", 0.3333, 1.0, 0.3458], ["H", 0.1667, 0.1667, 0.3458], ["H", 0.3333, 0.5, 0.3458], ["H", 0.5, 0.8333, 0.3458], ["H", 0.6667, 0.6667, 0.3458], ["H", 0.6667, 0.1667, 0.3458], ["H", 0.8333, 0.5, 0.3458], ["H", 0.0, 0.8333, 0.3458], ["H", 1.0, 0.3333, 0.3458], ["Ga", 0.9952, 0.4949, 0.0012], ["Ga", 0.1586, 0.8281, 0.0005], ["Ga", 0.9948, 0.9964, 0.0017], ["Ga", 0.1678, 0.3303, 0.0002], ["Ga", 0.3251, 0.6579, 0.0016], ["Ga", 0.3318, 0.1622, 0.0018], ["Ga", 0.498, 0.4971, 0.0003], ["Ga", 0.6627, 0.8317, 0.9984], ["Ga", 0.493, 0.9923, 0.9994], ["Ga", 0.6684, 0.3309, 0.9991], ["Ga", 0.828, 0.661, 0.0019], ["Ga", 0.8321, 0.1636, 0.9977], ["N", 0.1615, 0.6641, 0.0142], ["N", 0.3285, 0.9934, 0.014], ["N", 0.1642, 0.1629, 0.014], ["N", 0.3325, 0.4962, 0.0149], ["N", 0.4949, 0.8275, 0.0133], ["N", 0.5008, 0.3299, 0.0139], ["N", 0.6623, 0.6664, 0.0136], ["N", 0.827, 0.9973, 0.0137], ["N", 0.6625, 0.1603, 0.0121], ["N", 0.8309, 0.4961, 0.0151], ["N", 0.9953, 0.8295, 0.0148], ["N", 0.9987, 0.3272, 0.0138], ["Ga", 0.1658, 0.6665, 0.0563], ["Ga", 0.333, 0.999, 0.0562], ["Ga", 0.1663, 0.1667, 0.0562], ["Ga", 0.3335, 0.4994, 0.0565], ["Ga", 0.4999, 0.8328, 0.0557], ["Ga", 0.501, 0.3334, 0.0559], ["Ga", 0.6658, 0.6672, 0.0559], ["Ga", 0.8318, 1.0, 0.0557], ["Ga", 0.6665, 0.166, 0.0551], ["Ga", 0.833, 0.4993, 0.0566], ["Ga", 0.9996, 0.8328, 0.0566], ["Ga", 0.9997, 0.3318, 0.0558], ["N", 0.0, 0.5, 0.0699], ["N", 0.1667, 0.8333, 0.0699], ["N", 0.0, 0.0, 0.0699], ["N", 0.1667, 0.3333, 0.0699], ["N", 0.3333, 0.6667, 0.0699], ["N", 0.3333, 0.1667, 0.0699], ["N", 0.5, 0.5, 0.0699], ["N", 0.6667, 0.8333, 0.0699], ["N", 0.5, 0.0, 0.0699], ["N", 0.6667, 0.3333, 0.0699], ["N", 0.8333, 0.6667, 0.0699], ["N", 0.8333, 0.1667, 0.0699], ["Ga", 0.0, 0.5, 0.1122], ["Ga", 0.1667, 0.8333, 0.1122], ["Ga", 0.0, 0.0, 0.1122], ["Ga", 0.1667, 0.3333, 0.1122], ["Ga", 0.3333, 0.6667, 0.1122], ["Ga", 0.3333, 0.1667, 0.1122], ["Ga", 0.5, 0.5, 0.1122], ["Ga", 0.6667, 0.8333, 0.1122], ["Ga", 0.5, 0.0, 0.1122], ["Ga", 0.6667, 0.3333, 0.1122], ["Ga", 0.8333, 0.6667, 0.1122], ["Ga", 0.8333, 0.1667, 0.1122], ["N", 0.1667, 0.6667, 0.126], ["N", 0.3333, 1.0, 0.126], ["N", 0.1667, 0.1667, 0.126], ["N", 0.3333, 0.5, 0.126], ["N", 0.5, 0.8333, 0.126], ["N", 0.5, 0.3333, 0.126], ["N", 0.6667, 0.6667, 0.126], ["N", 0.8333, 1.0, 0.126], ["N", 0.6667, 0.1667, 0.126], ["N", 0.8333, 0.5, 0.126], ["N", 0.0, 0.8333, 0.126], ["N", 1.0, 0.3333, 0.126], ["Ga", 0.1667, 0.6667, 0.1683], ["Ga", 0.3333, 1.0, 0.1683], ["Ga", 0.1667, 0.1667, 0.1683], ["Ga", 0.3333, 0.5, 0.1683], ["Ga", 0.5, 0.8333, 0.1683], ["Ga", 0.5, 0.3333, 0.1683], ["Ga", 0.6667, 0.6667, 0.1683], ["Ga", 0.8333, 1.0, 0.1683], ["Ga", 0.6667, 0.1667, 0.1683], ["Ga", 0.8333, 0.5, 0.1683], ["Ga", 0.0, 0.8333, 0.1683], ["Ga", 1.0, 0.3333, 0.1683], ["N", 0.0, 0.5, 0.1822], ["N", 0.1667, 0.8333, 0.1822], ["N", 0.0, 0.0, 0.1822], ["N", 0.1667, 0.3333, 0.1822], ["N", 0.3333, 0.6667, 0.1822], ["N", 0.3333, 0.1667, 0.1822], ["N", 0.5, 0.5, 0.1822], ["N", 0.6667, 0.8333, 0.1822], ["N", 0.5, 0.0, 0.1822], ["N", 0.6667, 0.3333, 0.1822], ["N", 0.8333, 0.6667, 0.1822], ["N", 0.8333, 0.1667, 0.1822], ["Ga", 0.0, 0.5, 0.2244], ["Ga", 0.1667, 0.8333, 0.2244], ["Ga", 0.0, 0.0, 0.2244], ["Ga", 0.1667, 0.3333, 0.2244], ["Ga", 0.3333, 0.6667, 0.2244], ["Ga", 0.3333, 0.1667, 0.2244], ["Ga", 0.5, 0.5, 0.2244], ["Ga", 0.6667, 0.8333, 0.2244], ["Ga", 0.5, 0.0, 0.2244], ["Ga", 0.6667, 0.3333, 0.2244], ["Ga", 0.8333, 0.6667, 0.2244], ["Ga", 0.8333, 0.1667, 0.2244], ["N", 0.1667, 0.6667, 0.2383], ["N", 0.3333, 1.0, 0.2383], ["N", 0.1667, 0.1667, 0.2383], ["N", 0.3333, 0.5, 0.2383], ["N", 0.5, 0.8333, 0.2383], ["N", 0.5, 0.3333, 0.2383], ["N", 0.6667, 0.6667, 0.2383], ["N", 0.8333, 1.0, 0.2383], ["N", 0.6667, 0.1667, 0.2383], ["N", 0.8333, 0.5, 0.2383], ["N", 0.0, 0.8333, 0.2383], ["N", 1.0, 0.3333, 0.2383], ["H", 0.3333, 1.0, 0.2603], ["H", 0.1667, 0.1667, 0.2603], ["H", 0.3333, 0.5, 0.2603], ["H", 0.5, 0.8333, 0.2603], ["H", 0.6667, 0.6667, 0.2603], ["H", 0.6667, 0.1667, 0.2603], ["H", 0.8333, 0.5, 0.2603], ["H", 0.0, 0.8333, 0.2603], ["H", 1.0, 0.3333, 0.2603], ["Ga", 0.1784, 0.4336, 0.7684], ["Ga", 0.2811, 0.342, 0.7182], ["Ga", 0.4367, 0.2255, 0.8298], ["O", 0.386, 0.7799, 0.8], ["O", 0.1829, 0.857, 0.8002], ["O", 0.8305, 0.2752, 0.7892], ["O", 0.4102, 0.3519, 0.7468], ["O", 0.7019, 0.8053, 0.8821], ["O", 0.1979, 0.166, 0.697], ["O", 0.3095, 0.643, 0.9615], ["O", 0.9214, 0.8613, 0.9117], ["O", 0.542, 0.5007, 0.6461], ["O", 0.8184, 0.0979, 0.7471], ["Ga", 0.5047, 0.1951, 0.6607], ["Ga", 0.5167, 0.7602, 0.8782], ["Ga", 0.9343, 0.3069, 0.8807], ["Ga", 0.3454, 0.3133, 0.9418], ["O", 0.2146, 0.212, 0.912], ["O", 0.3285, 0.491, 0.6967], ["O", 0.0345, 0.3939, 0.9147], ["Ga", 0.4435, 0.965, 0.7237], ["O", 0.9327, 0.9974, 0.8486], ["Ga", 0.1341, 0.6607, 0.7296], ["Sc", 0.8369, 0.9926, 0.9352], ["Ga", 0.9653, 0.8132, 0.9455], ["O", 0.4438, 0.9485, 0.9596], ["O", 0.3853, 0.3694, 0.8224], ["O", 0.6957, 0.871, 0.647], ["Ga", 0.5939, 0.0873, 0.8456], ["O", 0.1235, 0.2946, 0.741], ["O", 0.3285, 0.1502, 0.9619], ["O", 0.5017, 0.3277, 0.919], ["O", 0.4257, 0.6267, 0.8498], ["O", 0.8514, 0.6848, 0.6453], ["Ga", 0.6615, 0.4816, 0.9419], ["Ga", 0.6565, 0.2864, 0.7183], ["Ga", 0.4411, 0.7609, 0.7634], ["O", 0.1878, 0.3422, 0.6448], ["O", 0.8035, 0.1747, 0.8495], ["O", 0.5827, 0.632, 0.7991], ["O", 0.7647, 0.9519, 0.7988], ["Ga", 0.4642, 0.7978, 0.9442], ["O", 0.2075, 0.3527, 0.9606], ["O", 0.6454, 0.8511, 0.9577], ["O", 0.8992, 0.1031, 0.8975], ["O", 0.9897, 0.5083, 0.6441], ["Ga", 0.5232, 0.5404, 0.7617], ["O", 0.3648, 0.5636, 0.7597], ["O", 0.015, 0.8405, 0.6912], ["O", 0.7291, 0.6635, 0.697], ["O", 0.7098, 0.3566, 0.96], ["Ga", 0.6774, 0.5124, 0.6696], ["Ga", 0.9528, 0.0225, 0.8091], ["O", 0.0197, 0.0225, 0.6459], ["O", 0.9031, 0.5287, 0.807], ["O", 0.7744, 0.4289, 0.7421], ["O", 0.8173, 0.1763, 0.6464], ["O", 0.1043, 0.186, 0.8002], ["O", 0.4559, 0.2806, 0.8672], ["O", 0.8267, 0.9986, 0.6962], ["O", 0.8489, 0.5195, 0.6879], ["O", 0.5748, 0.0495, 0.8068], ["Ga", 0.8948, 0.4505, 0.7714], ["O", 0.5583, 0.9285, 0.6981], ["O", 0.3154, 0.668, 0.6487], ["O", 0.4099, 0.7316, 0.9089], ["O", 0.7162, 0.6171, 0.7574], ["O", 0.1531, 0.6678, 0.6902], ["Sc", 0.1997, 0.8944, 0.8653], ["Ga", 0.2936, 0.6436, 0.8267], ["Ga", 0.8206, 0.336, 0.8261], ["Ga", 0.3095, 0.988, 0.9445], ["O", 0.7573, 0.2216, 0.6983], ["O", 0.4975, 0.1475, 0.7364], ["Ga", 0.687, 0.9363, 0.7268], ["Sc", 0.8475, 0.8464, 0.6722], ["Ga", 0.7136, 0.0758, 0.7811], ["O", 0.003, 0.7092, 0.7434], ["O", 0.1609, 0.8153, 0.6444], ["O", 0.3905, 0.0193, 0.844], ["Ga", 0.8176, 0.6118, 0.7254], ["O", 0.6735, 0.5601, 0.8568], ["O", 0.1952, 0.7064, 0.848], ["O", 0.8366, 0.1629, 0.9573], ["O", 0.6167, 0.774, 0.7493], ["O", 0.6793, 0.3316, 0.6444], ["O", 0.0276, 0.3691, 0.6872], ["Ga", 0.8648, 0.3536, 0.6677], ["O", 0.8208, 0.6554, 0.9624], ["O", 0.7585, 0.5603, 0.9083], ["Ga", 0.5311, 0.5464, 0.8346], ["Ga", 0.74, 0.7803, 0.7801], ["O", 0.9294, 0.4451, 0.857], ["Ga", 0.0011, 0.6713, 0.6662], ["Ga", 0.1742, 0.9852, 0.7051], ["O", 0.7696, 0.2936, 0.9024], ["Ga", 0.37, 0.1734, 0.7577], ["O", 0.1876, 0.0679, 0.8646], ["Ga", 0.1582, 0.4788, 0.9438], ["Ga", 0.2049, 0.4933, 0.6713], ["Ga", 0.3749, 0.9505, 0.8046], ["Ga", 0.1932, 0.3186, 0.8275], ["O", 0.0036, 0.4756, 0.9623], ["O", 0.5557, 0.9593, 0.7548], ["O", 0.0686, 0.5069, 0.7543], ["O", 0.1397, 0.8433, 0.9598], ["O", 0.5041, 0.4772, 0.9607], ["Ga", 0.8529, 0.3295, 0.9386], ["O", 0.1882, 0.4685, 0.8086], ["O", 0.6388, 0.2806, 0.8393], ["Ga", 0.3354, 0.1683, 0.8936], ["O", 0.202, 0.0129, 0.7452], ["Sc", 0.6554, 0.3872, 0.8822], ["Sc", 0.9426, 0.2052, 0.7149], ["Ga", 0.0824, 0.8601, 0.7703], ["Ga", 0.1824, 0.181, 0.6574], ["Ga", 0.07, 0.1282, 0.8794], ["O", 0.9816, 0.7471, 0.8627], ["O", 0.9355, 0.8729, 0.7853], ["O", 0.5913, 0.9463, 0.867], ["Ga", 0.7812, 0.9954, 0.865], ["O", 0.3285, 0.9675, 0.6929], ["O", 0.3912, 0.1378, 0.7946], ["Ga", 0.0034, 0.6207, 0.8403], ["O", 0.3125, 0.7886, 0.7402], ["O", 0.5029, 0.0209, 0.6479], ["O", 0.304, 0.99, 0.9055], ["O", 0.3388, 0.1695, 0.644], ["O", 0.1021, 0.2952, 0.8621], ["Ga", 0.3025, 0.8193, 0.6668], ["Ga", 0.6851, 0.0159, 0.6669], ["O", 0.9625, 0.9694, 0.9628], ["O", 0.5566, 0.3253, 0.6911], ["Ga", 0.8131, 0.7158, 0.8827]]}, "definitions": "The barrier for holes is the channel's valence edge less the insulator's, and that for electrons is the insulator's conduction edge less the channel's. By our own rule, the glass's valence edge passes over one filled level for every 20 anions, which in oxides usually puts it 0.2 to 0.7 eV under the highest, and with nitrogen can put it further. Its conduction edge passes over up to as many empty levels that are spread over fewer than ten atoms.", "run_times": ["r²SCAN and HSE06 on the channel's crystal (4 atoms): 11 s on 16 vCPUs (Intel Xeon).", "melt, quench and vibrations of the glass with PET-MAD, 6 runs (125 atoms): 2,678 to 3,683 s each on 4 vCPUs (AMD EPYC).", "r²SCAN relaxation of the glass in the DFT code, 6 runs (125 atoms): 161 to 437 s each on 16 vCPUs (AMD EPYC, Intel Xeon).", "levels of the glass in the DFT code, once with HSE06 and twice with dielectric-dependent PBE0, 6 runs (125 atoms): 468 to 979 s each on 16 vCPUs (AMD EPYC, Intel Xeon).", "melt and quench of the insulator on the channel with PET-MAD, 10 runs (302 atoms): 877 to 12,246 s each on 16 vCPUs (AMD EPYC, Intel Xeon).", "r²SCAN relaxation of the stack in the DFT code, 10 runs (392 atoms): 328 to 1,201 s each on 16 vCPUs (AMD EPYC, Intel Xeon)."]}